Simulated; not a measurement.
{"formula": "Rb3PaU2O9", "space_group": "P-3m1", "property": "Bader charges", "method": {"name": "r²SCAN, with Bader's analysis of the density", "program": "our DFT code", "known_error": "In our tests on over 100 crystals, our DFT code's and VASP's mean charges of an element differed by 0.01 e in the median, and by about 0.3 e at most, in perchlorates, where our DFT code's match a calculation with all the electrons."}, "notes": ["A Bader charge is not an oxidation state: in a salt it's usually smaller, and in an alloy it also counts how the atoms share the space.", "Our own script averages the atoms' charges, and gives any maximum of the density on a bond between two like atoms of a non-metal or metalloid to those atoms.", "The values leave out spin–orbit coupling.", "The remaining notes are on the crystal's structure and ground state.", "Few compounds of Pa have been made, so a missing competing phase is likelier than usual.", "A partly filled 5f shell has several states in r²SCAN, and a calculation can end in one that is up to 0.1 eV per atom above the lowest, with another gap and another ranking of the magnetic orders.", "The ground state's moments on uranium are the spins alone, without the orbital moments that spin–orbit coupling brings. The real moments on uranium, and their order, may be quite different, or they may vanish.", "r²SCAN puts the filled 5f levels of uranium too high and the empty ones too low, so the real gap may be much wider than r²SCAN's, as it was by 1.5 to 2 eV in our tests of three dioxides.", "With spin–orbit coupling a gap in r²SCAN is usually too narrow, so it needn't be nearer the real one than the gap without.", "r²SCAN can choose the wrong magnetic order, or give one to a crystal that really has none."], "values": {"mean_charges_e": {"Rb": 0.84, "Pa": 2.96, "U": 2.81, "O": -1.23}, "mean_basin_volumes_Å3": {"Rb": 22.3, "Pa": 15.7, "U": 15.4, "O": 14.8}}, "structure": {"cell": {"a": 6.149, "c": 7.532}, "sites": [["Rb", "1a", 0, 0, 0], ["Rb", "2d", "1/3", "2/3", 0.3323], ["Pa", "1b", 0, 0, 0.5], ["U", "2d", "1/3", "2/3", 0.8346], ["O", "3e", 0.5, 0, 0], ["O", "6i", 0.1676, 0.8324, 0.668]], "relaxed_in": "r²SCAN", "starting_structure": "a calculated one from the Alexandria database"}, "ground_state": {"method": "r²SCAN", "program": "our DFT code", "energy_above_hull_meV_per_atom": 0, "magnetic_order": "antiferromagnetic"}, "run_times": {"this_property": ["Our DFT code, r²SCAN single point with Bader charges (15 atoms, 144 k-points, spin-polarised): 80 s on 4 vCPUs (Intel Xeon)."]}}